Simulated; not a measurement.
{"material": "amorphous Si₅₂C₂₃H₁₈B₇ at 1.902 g/cm³", "nominal_atomic_percent": {"B": 7.0, "C": 23.0, "H": 18.0, "Si": 52.0}, "how_its_cells_were_made": "Learned potentials (NEPs) cooled 6 melts of about 114 atoms (starting temperature 3000 to 3500 K) at 6.5 to 31 K/ps, at the stated density. Of several coolings of each, the amorphous one of lowest energy was annealed by the learned potential PET-MAD. The amorphous ones were 2 from NEP89 and 4 from the NEP fitted to PBEsol. VASP, in r²SCAN+rVV10 without spin, then relaxed each glass's atoms at 0 K. Springs hindered gas molecules from forming while it was hot. The density is an input. So fast a quench leaves far more dangling bonds than a real film has, and the composition may really crystallise or unmix.", "cell": "Number 5 of 6. One cell's values scatter about the glass's.", "atoms_in_the_cell": {"B": 8, "C": 26, "H": 20, "Si": 59}, "structure": {"method": "A learned potential's quench, last relaxed in r²SCAN+rVV10 by our DFT code.", "cubic_cell_side_angstrom": 12.192, "positions_angstrom": {"B": [[11.31, 8.18, 0.79], [7.72, 5.07, 7.9], [7.68, 0.09, 6.41], [10.16, 8.84, 3.15], [6.37, 5.66, 5.36], [6.42, 11.72, 10.63], [8.22, 11.16, 0.78], [6.17, 10.44, 0.62]], "C": [[0.28, 5.74, 3.35], [10.94, 10.26, 6.23], [0.08, 8.44, 8.51], [6.92, 9.2, 8.53], [9.35, 11.07, 11.88], [7.21, 1.43, 6.68], [9.57, 6.01, 4.38], [7.37, 6.31, 8.8], [11.33, 8.38, 11.41], [6.86, 7.21, 5.73], [9.14, 4.9, 7.22], [8.44, 8.22, 11.07], [11.81, 6.21, 6.33], [10.77, 3.44, 4.86], [7.46, 12.07, 9.51], [7.19, 4.36, 4.99], [7.41, 9.91, 1.39], [9.85, 10.27, 9.1], [4.36, 7.6, 8.45], [10.18, 8.97, 1.56], [8.84, 9.0, 4.01], [8.14, 10.92, 6.54], [9.38, 8.12, 7.04], [11.49, 8.34, 3.83], [6.03, 10.28, 11.24], [10.39, 6.19, 9.23]], "H": [[9.6, 3.48, 9.69], [6.33, 1.86, 4.14], [4.33, 11.15, 3.53], [8.92, 1.49, 4.36], [5.92, 0.46, 11.2], [9.7, 6.23, 1.54], [7.9, 7.27, 1.44], [8.53, 5.46, 11.16], [3.64, 11.62, 10.74], [7.53, 2.61, 9.21], [8.84, 1.6, 11.33], [5.39, 11.17, 1.18], [0.45, 5.25, 12.15], [7.9, 0.09, 1.12], [6.84, 4.3, 7.63], [5.42, 1.6, 8.79], [7.24, 11.32, 3.76], [1.05, 10.29, 4.82], [3.55, 1.39, 5.08], [5.06, 2.95, 5.9]], "Si": [[0.83, 7.62, 6.89], [10.69, 9.26, 7.84], [1.63, 3.66, 9.68], [10.37, 1.51, 4.71], [11.29, 6.63, 4.57], [6.76, 8.76, 10.4], [10.29, 4.3, 8.65], [9.13, 4.48, 5.4], [3.27, 3.74, 2.47], [5.2, 9.19, 7.9], [6.44, 2.59, 5.44], [4.13, 10.26, 11.11], [2.87, 7.15, 11.54], [8.18, 7.21, 4.38], [11.8, 7.21, 9.96], [3.97, 5.77, 5.16], [6.88, 1.46, 8.52], [1.55, 1.74, 10.85], [3.08, 10.68, 4.24], [0.2, 3.19, 7.88], [2.53, 8.71, 2.75], [1.19, 9.75, 9.37], [8.45, 8.49, 0.8], [8.74, 6.53, 10.14], [0.38, 7.52, 2.46], [0.11, 4.32, 5.88], [10.2, 6.47, 7.34], [1.37, 0.81, 2.81], [5.8, 8.49, 4.63], [9.37, 5.26, 2.62], [3.26, 8.59, 9.7], [8.07, 10.67, 8.39], [7.32, 9.9, 3.32], [7.06, 5.2, 3.16], [5.0, 6.3, 11.87], [9.78, 9.5, 10.8], [10.77, 10.79, 0.95], [9.03, 0.31, 10.61], [4.05, 9.38, 5.92], [12.03, 2.41, 1.71], [2.58, 9.22, 0.48], [2.05, 2.19, 1.01], [1.82, 4.81, 4.13], [4.98, 5.39, 1.91], [0.82, 0.94, 7.01], [5.67, 6.71, 9.63], [10.66, 12.04, 8.97], [11.29, 0.39, 2.63], [0.04, 9.29, 5.28], [11.34, 4.13, 3.09], [0.89, 12.13, 9.17], [10.92, 12.17, 6.55], [2.26, 0.65, 5.0], [3.26, 7.33, 6.85], [1.15, 5.67, 10.89], [7.6, 7.71, 7.49], [9.21, 9.62, 5.79], [4.29, 7.23, 3.32], [0.46, 9.78, 11.71]]}}, "density": {"method": "It's an input.", "g_per_cm3": 1.9}, "pressure": {"method": "The static pressure at that density, in r²SCAN+rVV10 by our DFT code.", "known_error": "It was within 1.5 GPa of VASP's in 19 films. It depends on the quench, and isn't a prediction of a deposited film's stress.", "gpa": -4.8}, "thermal_conductivity": {"method": "Calculated by the harmonic theory of Allen and Feldman, in r²SCAN+rVV10 without spin, by our plane-wave PAW DFT code. That relaxed the cell's atoms again at its volume, to 0.003 eV/Å, and found its force constants by perturbation theory, at 500 eV and the k-point (¼, ¼, ¼). They were interpolated to 4×4×4 wavevectors. The long-ranged forces of the Born charges are left out in this cell, where the filled and empty levels at that k-point, which may be a defect's, lie within 0.5 eV, and the levels there are smeared by 0.05 eV. A mode's diffusivity sums its couplings to the others by the heat flux, and we gave that sum's delta function a Gaussian's standard deviation of 1.4 meV, which is four spacings of the lower half of the modes. The modes have Bose–Einstein statistics, and the structure is frozen at every temperature. Anharmonicity, the long free paths of sound waves, any electrons' heat and a film's interfaces are left out.", "known_error": "It failed its check, and can read far too low. For 17 films of silicon nitride, silicon and carbon at room temperature, it gave a median 0.7 of the measured value, and 0.4 to 1.0 for eight in ten. It told them apart no better than one constant does. Hydrogenated silicon came out at a third of the measured value, and a bulk diamond-like carbon at under a tenth. Three carbon films read 0.8 to 1.5 at room temperature, and 0.4 to 0.9 at 100 K.", "cautions": ["Some of these results are doubtful; see the notes after them."], "at_300_k_w_per_m_k": 0.516, "along_x_y_and_z_at_300_k_w_per_m_k": [0.487, 0.42, 0.642], "by_temperature_w_per_m_k": {"100 K": 0.27, "150 K": 0.375, "200 K": 0.442, "250 K": 0.486, "300 K": 0.516, "400 K": 0.552, "500 K": 0.571, "600 K": 0.583}, "notes_on_the_results": {"cautions": ["In this cell, halving or doubling the Gaussian changes the value at 100 K by 12%."]}}, "run_times": ["r²SCAN+rVV10 relaxation, perturbation theory and Allen–Feldman sums in our DFT code (113 atoms): 1,398 s on 16 vCPUs (AMD EPYC)."]}